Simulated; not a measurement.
{"formula": "AgSO3F", "space_group": "C2/m", "property": "one free layer's structure and bands, and the energy to peel it off the crystal", "method": {"name": "r²SCAN+rVV10, with HSE06 for the gap that is marked so", "program": "dft", "known_error": "In our tests its exfoliation energies lay within the wide scatter of measurements for three crystals and 35% under the one measurement for a fourth, the gaps of 11 monolayers were on average a fifth narrower than tunnelling spectra give on a substrate (which itself narrows them), and the ionisation energies of three dichalcogenides were within 0.15 eV of the usual values on a substrate, so that with the narrow gaps their affinities came out 0.4 to 0.6 eV too large, while wide-gap BN's ionisation energy was 1.5 eV too small. Those tests were all without HSE06."}, "notes": ["Energies are for each Å² that the layer has in the crystal.", "The layer's values leave out spin–orbit coupling.", "The layer was relaxed with about 14 Å of vacuum between its images, keeping its symmetry, and wasn't tested for distortions or unstable vibrations.", "The space group and the ground state are the bulk crystal's, as are the sizes of the errors in the later notes, though their warnings about the method hold for the layer too.", "The remaining notes are on the crystal's structure and ground state.", "r²SCAN+rVV10 puts Cu's and Ag's filled d levels too high, so such a compound's gap is typically 0.8 to 1.5 eV too narrow, and can close."], "caution": "Some of these results are doubtful; see the notes after them.", "structure": {"free_layer": {"layer_group_in_its_standard_setting": "c2/m11", "cell": {"a": 5.778, "b": 5.778, "gamma": 109.73}, "columns": ["element", "x", "y", "height_Å"], "atoms": [["Ag", 0.2853, 0.2853, 0.0], ["Ag", 0.7147, 0.7147, 0.0], ["S", 0.2422, 0.7578, -1.713], ["S", 0.7578, 0.2422, 1.713], ["O", 0.1322, 0.4984, -1.395], ["O", 0.5016, 0.8678, -1.395], ["O", 0.0946, 0.9054, -1.314], ["O", 0.9054, 0.0946, 1.314], ["O", 0.4984, 0.1322, 1.395], ["O", 0.8678, 0.5016, 1.395], ["F", 0.2361, 0.7639, -3.273], ["F", 0.7639, 0.2361, 3.273]], "relaxed_in": "r²SCAN+rVV10"}, "bulk_crystal": {"cell": {"a": 9.237, "b": 7.799, "c": 4.599, "beta": 99.46}, "sites": [["Ag", "4g", 0, 0.2517, 0], ["S", "4i", 0.273, 0, 0.3669], ["O", "4i", 0.116, 0, 0.2631], ["O", "8j", 0.1532, 0.3425, 0.6859], ["F", "4i", 0.2843, 0, 0.7172]], "relaxed_in": "r²SCAN+rVV10", "starting_structure": "a calculated one from the Open Quantum Materials Database"}}, "values": {"exfoliation_energy_meV_per_Å2": null, "exfoliation_energy_without_relaxing_the_layer_meV_per_Å2": 26.9, "layer_band_gap_eV": null, "layer_spacing_in_the_crystal_Å": 4.54, "shortest_contact_between_layers_Å": 2.93}, "ground_state": {"method": "r²SCAN+rVV10", "program": "dft", "energy_above_hull_meV_per_atom": 20, "magnetic_order": "none"}, "notes_on_the_results": {"notes": ["As the free layer relaxes it breaks or forms bonds (Ag–Ag goes from 3.87 to 2.86 Å), so it's no longer the crystal's layer. The state of the free layer is in doubt, since its cell was still changing at our limit on its steps. So the relaxed layer's figures are unreliable, and none is given as a value. Its structure is given as its runs left it.", "Where the edges lie is less sure than the gap, since other valleys may come close.", "In HSE06, by the DFT code, at the same positions and without spin–orbit coupling, the layer's gap is 4.02 eV, direct or nearly so. The crystal's gap in HSE06 is 4.67 eV.", "The shortest contact between the crystal's layers is Ag–F, which may be partly a chemical bond, unlike those in the van der Waals crystals of our tests.", "The remaining notes are on the crystal's structure and ground state.", "The crystal lies 20 meV per atom above another structure of this formula, one from the Materials Project in space group P2_1."]}, "run_times": {"this_property": ["r²SCAN+rVV10 single point, 5 runs (12 atoms): from 12 s (96 k-points) to 16 s (16 k-points, cell with vacuum) on 4 vCPUs (AMD EPYC), summing to 68 s.", "r²SCAN+rVV10 relaxation in a fixed cell, 11 runs (12 atoms, 16 k-points, cell with vacuum): from 9 s (7 steps) to 17 s (11 steps) on 16 vCPUs (AMD EPYC), summing to 2.2 min.", "r²SCAN+rVV10 single point with band energies (12 atoms, 16 k-points, bands at 48 k-points, cell with vacuum): 12 s on 16 vCPUs (AMD EPYC).", "r²SCAN+rVV10 single point with band energies (12 atoms, 16 k-points, bands at 10 k-points, cell with vacuum): 17 s on 4 vCPUs (AMD EPYC).", "HSE06 single point with band energies (12 atoms, 16 k-points, bands at 1 k-point, cell with vacuum): 17 s on 32 vCPUs (AMD EPYC).", "HSE06 single point with band energies (12 atoms, 36 k-points, bands at 1 k-point): 10 s on 16 vCPUs (AMD EPYC).", "Together these used 56 vCPU-minutes."]}}